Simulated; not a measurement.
{"formula": "BaWO4", "space_group": "I4_1/a", "property": "an insulator's gap by GW with its levels iterated, and r²SCAN's screening held", "method": {"name": "evGW₀, starting from the crystal as relaxed in r²SCAN", "program": "VASP 6.6.1; our DFT code", "as_run": ["evGW₀, by VASP on top of our DFT code's G₀W₀, on the structure that r²SCAN relaxed in our DFT code, without spin–orbit coupling or phonons. The levels in G are iterated, while the orbitals and the screening stay r²SCAN's."], "by_quantity": ["band gap, least direct gap: evGW₀"], "in_general": "The quasiparticle levels are put back into the Green's function until they reproduce themselves, while the orbitals and the screening stay r²SCAN's. That suits s and p semiconductors, and fails where r²SCAN's bands are poor. Spin–orbit coupling and phonons are left out. On nine simple solids it missed measured gaps, with phonons' effect removed, by 0.1 eV on average and 0.4 at worst. Our DFT code calculates the first step and VASP the further cycles. Our own scripts extrapolate the first step in plane waves and k-points, add the cycles' change, and interpolate onto denser bands."}, "notes": ["evGW₀, by VASP on top of our DFT code's G₀W₀, on the structure that r²SCAN relaxed in our DFT code, without spin–orbit coupling or phonons. The levels in G are iterated, while the orbitals and the screening stay r²SCAN's.", "Spin–orbit coupling on W can narrow the gap by tenths of an eV or more where its p or d states form a band edge, above all a degenerate one."], "caution": "Some of these results are doubtful; see the notes after them.", "values": {"band_gap_by_evGW₀_in_eV": 7.72, "least_direct_gap_by_evGW₀_in_eV": 7.72}, "structure": {"origin_choice": 2, "cell": {"a": 5.644, "c": 12.687}, "sites": [["Ba", "4a", 0, 0.25, 0.125], ["W", "4b", 0, 0.25, 0.625], ["O", "16f", 0.125, 0.0196, 0.7036]], "relaxed_in": "r²SCAN", "starting_structure": "a calculated one from the Materials Project"}, "notes_on_the_results": {"notes": ["Band gap by evGW₀: 7.72 eV, direct, at Γ. Other k-points, in another valley or along a flat band, lie so near an edge in energy that whether the gap is direct is too close to tell.", "Between the two edge states r²SCAN gives a gap of 5.25 eV, one step of GW from it gives 7.36 and evGW₀ gives 7.72.", "One step keeps only the share Z of the correction, 0.77 at the top and 0.82 at the bottom, and iterating the levels restores part of the rest.", "Convergence: the first step is our DFT code's, extrapolated in its k-mesh and basis, with a remainder that is fitted to higher cutoffs in small cells. What the cycles add to it is VASP's, on 16 k-points with the screening cut off at 100 eV. The numerical error is about ±0.09 eV, its largest part from the first step's extrapolations."], "on_the_method": {"caveats": ["The numerical error is about ±0.09 eV, its largest part from the first step's extrapolations."], "uncertainty_of_the_calculation": {"band gap": "0.09 eV"}}}, "run_times": {"this_calculation": ["Our DFT code, G₀W₀@r²SCAN quasiparticle energies with their ground state, 5 runs (12 atoms): from 90 s (4 k-points, 507 bands, 100 eV screening cutoff) to 14 min (4 k-points, 1,034 bands, 165 eV screening cutoff) on 4 vCPUs, summing to 29 min.", "Our DFT code, G₀W₀@r²SCAN quasiparticle energies with their ground state (12 atoms, 4 k-points, 1,986 bands, 260 eV screening cutoff): 5.5 min on 16 vCPUs (AMD EPYC)."]}}